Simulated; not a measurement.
{"formula": "SrPdCu2Ga", "space_group": "Imm2", "property": "plasma frequency and Fermi velocity", "method": {"name": "r²SCAN", "program": "The DFT code and BoltzTraP2 26.3.1", "known_error": "In our tests on 28 metals, its plasma frequencies missed the measured ones by 13% in the median and were mostly too high, most of all in the magnets Fe and FeSn, at 1.7 and 2.6 times the measured."}, "notes": ["BoltzTraP2 interpolated the bands from 968 irreducible k-points. The sums over the Fermi surface are at 300 K, without spin–orbit coupling. The plasma frequency is Drude's, unscreened. All electrons are taken to have one mean free path λ, which isn't calculated. Correlations that make electrons heavier are left out."], "structure": {"cell": {"a": 4.338, "b": 4.401, "c": 9.798}, "sites": [["Sr", "2a", 0, 0, 0], ["Pd", "2b", 0, 0.5, 0.2532], ["Cu", "2a", 0, 0, 0.381], ["Cu", "2b", 0, 0.5, 0.7502], ["Ga", "2a", 0, 0, 0.6315]], "relaxed_in": "r²SCAN", "starting_structure": "a calculated one from the Alexandria database"}, "values": {"plasma_frequency_eV": 5.0, "rms_fermi_velocity_1e5_m_per_s": 6.02, "resistivity_times_mean_free_path_1e-16_ohm_m2": 12.9, "lowest_plasma_frequency_eV": 3.88, "highest_plasma_frequency_eV": 5.7, "resistivity_times_mean_free_path_along_best_axis_1e-16_ohm_m2": 10.3, "resistivity_times_mean_free_path_along_worst_axis_1e-16_ohm_m2": 20.3}, "ground_state": {"method": "r²SCAN", "program": "dft", "energy_above_hull_meV_per_atom": 116, "magnetic_order": "none"}, "notes_on_the_results": {"notes": ["The plasma frequency is 5.70 eV along a, 5.25 along b and 3.88 along c, with a root mean square of 5.00. On their own k-mesh, these sums have 0.49 states per eV and atom at the Fermi level.", "The resistivity times λ is 10.3 × 10⁻¹⁶ Ω m² along a, 11.7 along b and 20.3 along c, with a harmonic mean of 12.9."]}, "run_times": {"this_property": ["r²SCAN single point with band energies, 4 runs (5 atoms, 480 k-points): from 22 s (bands at 152 k-points) to 39 s (bands at 320 k-points) on 4 vCPUs, summing to 2.1 min.", "r²SCAN single point with band energies (5 atoms, 480 k-points, bands at 968 k-points): 17 s on 16 vCPUs (Intel Xeon).", "BoltzTraP2, band interpolation and Boltzmann transport, 3 runs (5 atoms, 5 bands): from 10 s (152 irreducible k-points) to 13 s (968 irreducible k-points) on 4 vCPUs (Intel Xeon), summing to 33 s.", "Together these used 15 vCPU-minutes."]}}